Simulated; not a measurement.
{"material": "amorphous Ge₄₈Sb₉Se₃₁S₁₂", "family": "selector and phase-change alloys", "design": {"base": "Ge", "second": "Se", "second_percent": 31, "third": "S", "third_percent": 12, "fourth": "Sb", "fourth_percent": 9}, "nominal_atomic_percent": {"Ge": 48.0, "S": 12.0, "Sb": 9.0, "Se": 31.0}, "method": "One cell of this glass, which learned potentials quenched from the melt and DFT then relaxed. One cell's values scatter about the glass's. The melts were cooled under a load, which was chosen to bring six trial glasses near their measured densities. So fast a quench leaves more disorder than a real glass has, and the composition may really crystallise or unmix. VASP then calculated the cells in r²SCAN+rVV10 at one k-point, without spin. A cell counts as relaxed if no force is over 0.15 eV/Å. A learned potential proposes how the ions follow a strain or a field, and directions in which it slides are pinned. That can leave one cell's modulus a fifth too high. The moduli are Voigt's averages, an upper bound. Neighbours are counted within 0.4 Å of the sum of their covalent radii but not across four-membered rings, and their means are over the atoms. The mean bond length averages each kind of bond's median. The formation energy is from the elements' crystals and molecules, whose runs had their own cutoff and k-meshes, with no correction. The electrons' responses are plain r²SCAN's. The spectrum is of independent electrons on a finer mesh, with the empty bands raised by HSE06's shift. Tauc's line is fitted where α is 100,000 to 400,000 per cm. The index is at 1550 nm, from that spectrum alone. The index leaves out the defects' absorption, below the Tauc gap or under 0.25 eV in r²SCAN. A nearly gapless cell's index can be a fifth from the others'.", "check_against_measurements": {"summary": "Against measurements on chalcogenide films and glasses, this method's mean error, and its root-mean-square error in a change, were: density 3% low and 4% (32 cases, and 1 with no value); Young's modulus 14% low and 20% (32 cases); index 7% high and 11% (18 cases); dielectric constant κ 4% high and 24% (8 cases, and 2 with no value); Tauc gap 22% low and 29% (27 cases). Over amorphous materials of all sorts, they were 1% high and 2% for 50 bond lengths, and 1% high and 13% for 53 coordination numbers. Between like materials the Tauc gap did no better than predicting no change. There were too few cases to judge dielectric constant κ. No formation energy or thermal conductivity was compared.", "properties": {"density": {"bar": "met", "least_change_taken_as_resolved": "10%"}, "Young's modulus": {"bar": "missed, with an error in a change of 20%, against a bar of 13% and 44% for predicting no change", "least_change_taken_as_resolved": "22%"}, "refractive index": {"bar": "missed, with an error in a change of 11%, against a bar of 3.5% and 22% for predicting no change", "least_change_taken_as_resolved": "13%"}, "mean bond length": {"bar": "missed, with an error in a change of 2.7% among films, against a bar of 2% and 22% for predicting no change", "least_change_taken_as_resolved": "4%"}, "mean coordination number": {"bar": "missed, with an error in a change of 13% (15% among films), against a bar of 10% and 69% for predicting no change", "least_change_taken_as_resolved": "17%"}}, "failed": {"Tauc gap, between like materials": "an error in a change of 29%, against a bar of 9% and 24% for predicting no change"}}, "atoms_in_the_cell": {"Ge": 49, "S": 12, "Sb": 10, "Se": 32}, "density_g_per_cm3": 4.755, "youngs_modulus_gpa": 33.384, "mean_coordination": 3.068, "mean_bond_length_angstrom": 2.491, "formation_energy_ev_per_atom": -0.08, "refractive_index": 4.049, "tauc_gap_ev": 0.618, "bulk_modulus_gpa": 27.279, "shear_modulus_gpa": 12.879, "electronic_dielectric_constant": 13.586, "hse06_gap_between_levels_at_gamma_ev": 0.864, "failures": [], "structure_from_the_learned_potential": {"cubic_cell_side_angstrom": 13.891, "positions_angstrom": {"Ge": [[7.732, 9.925, 11.886], [1.308, 11.364, 6.341], [0.226, 8.149, 3.823], [13.453, 8.897, 1.516], [9.888, 7.009, 10.883], [1.955, 9.695, 4.578], [1.348, 5.853, 3.686], [6.426, 9.249, 4.223], [10.742, 1.863, 3.409], [12.464, 5.185, 13.771], [5.862, 0.052, 5.502], [6.845, 4.001, 7.259], [6.022, 13.298, 9.441], [5.418, 12.678, 12.764], [11.51, 7.109, 6.838], [10.627, 6.966, 13.266], [11.909, 5.224, 2.363], [4.65, 7.249, 9.137], [8.761, 0.953, 11.801], [2.622, 7.124, 0.778], [4.031, 1.232, 6.923], [5.959, 11.258, 10.778], [11.884, 8.531, 4.827], [12.405, 4.542, 9.273], [0.353, 9.761, 11.796], [4.998, 5.847, 5.059], [3.648, 13.556, 8.819], [2.449, 11.358, 8.626], [8.898, 5.999, 4.261], [5.445, 2.405, 12.101], [11.091, 9.142, 0.502], [2.41, 3.094, 9.565], [7.478, 5.051, 12.181], [7.06, 11.007, 2.462], [9.972, 10.058, 4.078], [11.283, 8.035, 9.17], [0.815, 13.731, 5.606], [11.362, 2.249, 5.936], [13.448, 13.774, 1.827], [4.212, 9.782, 9.7], [7.615, 13.168, 3.7], [9.415, 10.609, 1.7], [9.552, 13.363, 7.318], [4.194, 0.847, 13.519], [10.455, 12.809, 0.899], [12.394, 12.049, 8.294], [5.342, 5.982, 11.22], [9.917, 11.139, 11.222], [4.477, 7.539, 12.961]], "S": [[4.663, 3.135, 7.96], [12.352, 1.798, 1.722], [6.834, 3.418, 13.556], [5.491, 7.312, 3.376], [9.164, 1.548, 6.465], [8.442, 8.697, 5.132], [13.594, 6.164, 7.038], [3.282, 8.51, 5.982], [2.656, 5.205, 1.904], [10.846, 7.152, 3.183], [13.131, 10.468, 6.719], [12.13, 12.141, 2.416]], "Sb": [[9.377, 4.434, 10.346], [7.022, 1.842, 9.992], [1.024, 8.002, 8.115], [5.135, 10.132, 6.421], [10.48, 2.943, 12.593], [6.664, 8.722, 0.287], [12.721, 1.734, 11.139], [2.737, 2.006, 2.719], [1.794, 1.999, 13.812], [3.157, 9.389, 2.193]], "Se": [[0.521, 13.631, 13.581], [5.026, 1.119, 1.912], [3.777, 4.116, 11.618], [10.502, 10.309, 8.95], [6.4, 3.946, 4.801], [10.326, 13.437, 10.599], [7.055, 12.676, 7.345], [9.562, 12.316, 4.939], [7.702, 13.286, 13.312], [12.374, 2.226, 8.572], [8.932, 0.674, 2.188], [3.155, 9.249, 11.832], [0.299, 7.209, 13.749], [4.236, 12.161, 5.013], [8.346, 6.42, 0.144], [11.843, 10.726, 12.657], [2.54, 6.172, 9.094], [5.246, 11.2, 0.789], [9.846, 3.996, 2.558], [1.182, 10.593, 0.984], [6.04, 6.597, 7.172], [2.614, 0.82, 10.623], [1.555, 13.526, 3.227], [2.747, 5.162, 5.507], [0.189, 4.038, 11.065], [9.98, 5.35, 6.468], [13.378, 7.773, 10.294], [7.783, 8.062, 10.355], [0.508, 11.654, 10.067], [1.782, 1.885, 6.309], [13.462, 4.287, 3.959], [12.374, 13.792, 5.628]]}}, "structure_relaxed_by_dft": {"cubic_cell_side_angstrom": 13.898, "positions_angstrom": {"Ge": [[7.716, 9.914, 12.002], [1.398, 11.436, 6.45], [0.206, 8.259, 3.797], [13.306, 8.939, 1.486], [9.847, 7.073, 10.828], [2.01, 9.78, 4.625], [1.191, 5.954, 3.692], [6.49, 9.172, 4.152], [10.855, 1.858, 3.484], [12.308, 5.235, 13.662], [6.367, 0.007, 5.924], [6.532, 3.504, 6.207], [5.992, 13.315, 9.47], [5.556, 12.689, 12.84], [11.477, 6.873, 6.911], [10.499, 7.031, 13.231], [11.791, 5.104, 2.257], [4.801, 7.307, 8.911], [8.744, 1.102, 11.659], [2.5, 7.25, 0.804], [3.76, 1.364, 6.403], [5.892, 11.253, 10.856], [11.866, 8.184, 4.806], [12.433, 4.593, 9.49], [0.349, 9.857, 11.744], [4.82, 5.849, 4.753], [3.694, 13.792, 8.58], [2.575, 11.523, 8.713], [8.674, 5.963, 4.37], [5.462, 2.424, 12.107], [11.02, 9.223, 0.357], [2.376, 3.243, 9.607], [7.323, 5.191, 12.195], [7.25, 10.995, 2.58], [10.113, 9.837, 4.091], [11.301, 8.083, 9.124], [0.734, 13.773, 5.698], [11.513, 2.17, 6.024], [13.601, 13.759, 1.915], [4.138, 9.776, 9.831], [7.848, 12.914, 4.084], [9.573, 10.622, 1.781], [9.894, 13.445, 7.649], [4.344, 0.825, 13.624], [10.518, 12.878, 1.011], [12.442, 11.973, 8.3], [5.235, 6.14, 11.203], [9.733, 11.361, 11.105], [4.298, 7.657, 12.971]], "S": [[4.545, 3.235, 7.458], [12.424, 1.733, 1.743], [6.797, 3.499, 13.566], [5.325, 7.467, 3.168], [9.334, 1.493, 6.64], [8.487, 8.411, 5.008], [13.393, 5.614, 7.321], [3.415, 8.61, 6.023], [2.582, 5.364, 1.989], [10.745, 6.966, 3.173], [13.278, 10.447, 6.763], [12.203, 12.162, 2.492]], "Sb": [[9.205, 4.537, 10.363], [6.869, 1.909, 9.887], [1.022, 7.591, 7.796], [5.4, 10.029, 6.44], [10.427, 3.108, 12.565], [6.492, 8.781, 0.291], [12.704, 1.75, 11.247], [3.109, 1.96, 3.043], [1.996, 2.024, 0.081], [3.031, 9.591, 2.114]], "Se": [[0.758, 13.663, 13.693], [5.228, 0.913, 1.991], [3.786, 4.16, 11.689], [10.507, 10.315, 8.786], [5.602, 3.841, 3.806], [10.43, 13.819, 10.375], [7.441, 12.452, 7.732], [9.526, 11.742, 5.385], [7.876, 13.337, 13.225], [12.511, 2.282, 8.699], [9.0, 0.492, 2.539], [3.11, 9.603, 12.064], [0.195, 7.257, 13.751], [4.546, 12.194, 5.345], [8.259, 6.465, 0.173], [11.7, 10.883, 12.607], [2.571, 6.353, 9.367], [5.405, 11.297, 0.981], [9.796, 3.807, 2.475], [0.964, 10.66, 0.932], [6.361, 6.094, 6.52], [2.729, 0.942, 10.565], [1.667, 13.548, 3.364], [2.545, 5.408, 5.573], [0.353, 4.044, 11.161], [9.845, 5.239, 6.519], [13.497, 7.934, 10.076], [7.72, 8.108, 10.354], [0.618, 11.81, 10.136], [1.343, 1.948, 6.566], [13.374, 4.328, 3.9], [12.307, 13.681, 5.617]]}}, "run_times": ["melt and quench on a learned NEP in LAMMPS, and an anneal on PET-MAD-S 1.6, 6 runs (97 to 103 atoms): 717 to 793 s each on 4 vCPUs (Intel Xeon).", "r²SCAN+rVV10 relaxation in VASP, 6 runs (97 to 103 atoms): 417 to 1,137 s each on 16 vCPUs (AMD EPYC, Intel Xeon).", "r²SCAN response to a field in VASP, 4 runs (97 to 103 atoms): 1,832 to 4,209 s each on 16 vCPUs (AMD EPYC).", "r²SCAN+rVV10 force constants in VASP, 4 runs (97 to 103 atoms): 702 to 1,329 s each on 16 vCPUs (AMD EPYC).", "r²SCAN+rVV10 elastic constants in VASP, 6 runs (97 to 103 atoms): 828 to 1,636 s each on 16 vCPUs (AMD EPYC, Intel Xeon).", "HSE06 levels in VASP, 4 runs (97 to 103 atoms): 142 to 299 s each on 16 vCPUs (AMD EPYC).", "r²SCAN optical spectrum in VASP, 4 runs (97 to 103 atoms): 614 to 809 s each on 16 vCPUs (AMD EPYC)."]}